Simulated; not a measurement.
{"formula": "Sc2AgGa2", "space_group": "P4/mbm", "property": "orbital make-up of the electronic states", "method": {"name": "r²SCAN, with Löwdin's projections of the states", "program": "our DFT code", "known_error": "In our tests on 61 crystals, our DFT code and VASP agreed within 0.05 eV on a centre and 1 point on a share nine times in ten, but another choice of orbitals often changes a share by 10 to 60% of itself, and typically moves a centre by 0.1 eV, or by 0.3 for an early metal's d and 0.7 for a metal's p."}, "notes": ["Our DFT code projects the states on free atoms' orbitals, made orthogonal by Löwdin's method, and our own script averages over energy, so counts and shares are approximate.", "A shell's centre is the mean energy of the middle 80% of its filled states, over all its element's atoms, and its marks are the means around their 10% and 90% points. Its count includes its share of the bonds, so a formally empty shell has one too.", "Energies are from the Fermi level, and states are counted down to −12 eV, or −17 for Sc 3d, Ga 4s and Ga 4p. A shell may have gaps between its marks, so its centre is a mean and needn't be a level. Weight in a distant band can pull a mark far out, and the centre too.", "Densities of states are of both spins, and are converged to about 5%, except beside narrow peaks and in dips. Those at the Fermi level are averaged over about 0.1 eV, so beside a steep edge they take in its tail.", "The rest of the states lies in shells that aren't named, such as most elements' outer s, or in no orbital, as between the atoms. Most metals' empty p shells aren't projected on, so their neighbours' counts and shares take in part of that weight.", "The d shell of Sc is wide enough to take in part of the neighbours' states, so its weight in the filled states and at the Fermi level can be too high."], "structure": {"cell": {"a": 6.753, "c": 4.134}, "sites": [["Sc", "4g", 0.1676, 0.6676, 0], ["Ag", "2b", 0, 0, 0.5], ["Ga", "4h", 0.3669, 0.8669, 0.5]], "relaxed_in": "r²SCAN", "starting_structure": "a calculated one from the Open Quantum Materials Database"}, "values": {"filled_shells": {"Sc 3d": {"electrons_per_atom": 1.8, "centre_eV": -1.5, "lower_mark_eV": -5.5, "upper_mark_eV": -0.2}, "Ag 4d": {"electrons_per_atom": 9.7, "centre_eV": -5.25, "lower_mark_eV": -6.0, "upper_mark_eV": -4.5}, "Ga 4s": {"electrons_per_atom": 1.2, "centre_eV": -6.66, "lower_mark_eV": -8.7, "upper_mark_eV": -2.7}, "Ga 4p": {"electrons_per_atom": 2.6, "centre_eV": -2.48, "lower_mark_eV": -6.3, "upper_mark_eV": -0.7}}, "states_at_the_fermi_level_per_eV_per_atom": 0.61, "mean_states_per_eV_per_atom_in_ranges_from_the_fermi_level": {"−1.5 to 0 eV": 0.65, "−0.3 to 0 eV": 0.62, "0 to 0.3 eV": 0.55, "0 to 1.5 eV": 0.53}, "shares_at_the_fermi_level_percent": {"Sc 3d": 64, "Ga 4p": 20, "Ag 4d": 3, "Ga 4s": 2, "the rest": 10}, "states_at_the_fermi_level_per_eV_per_atom_of_its_element": {"Sc 3d": 0.98, "Ag 4d": 0.089, "Ga 4s": 0.029, "Ga 4p": 0.31}}, "ground_state": {"method": "r²SCAN", "program": "our DFT code", "energy_above_hull_meV_per_atom": 0, "magnetic_order": "none"}, "notes_on_the_results": {"notes": ["Within 1.5 eV of the Fermi level the density of states, per eV and atom and averaged over about 0.1 eV, is highest (0.77) at −1.05 eV. It stays above half of that from −1.83 to +0.93 eV, which reaches beyond those 1.5 eV. Within 1.5 eV of the Fermi level it is lowest (0.38) at +0.95 eV."]}, "run_times": {"this_property": ["Our DFT code, r²SCAN single point with density of states (10 atoms, 324 k-points, 1,600-point k-mesh for the density of states): 16 s on 16 vCPUs (AMD EPYC)."]}}